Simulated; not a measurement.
{"formula": "Ba3NiO5", "space_group": "I4/mcm", "property": "plasma frequency and Fermi velocity", "method": {"name": "r²SCAN+U (U = 2.4 eV on Ni)", "program": "The DFT code and BoltzTraP2 26.3.1", "known_error": "In our tests on 28 metals, its plasma frequencies missed the measured ones by 13% in the median and were mostly too high, most of all in the magnets Fe and FeSn, at 1.7 and 2.6 times the measured."}, "notes": ["BoltzTraP2 interpolated the bands from 2197 irreducible k-points. The sums over the Fermi surface are at 300 K, without spin–orbit coupling, averaged over magnetic domains. The plasma frequency is Drude's, unscreened. All electrons are taken to have one mean free path λ, which isn't calculated. Correlations that make electrons heavier are left out.", "These figures depend on the U, and this method can leave a real Mott insulator metallic.", "These are the figures of the magnetic order that is given, and can change much with that order.", "The remaining notes are on the crystal's structure and ground state.", "r²SCAN+U can choose the wrong magnetic order, or give one to a crystal that really has none."], "caution": "The crystal's structure or ground state is in some doubt; see the notes after the results.", "structure": {"cell": {"a": 7.257, "c": 11.617}, "sites": [["Ba", "4a", 0, 0, 0.25], ["Ba", "8h", 0.1741, 0.6741, 0], ["Ni", "4b", 0, 0.5, 0.25], ["O", "4c", 0, 0, 0], ["O", "16l", 0.1395, 0.6395, 0.3463]], "relaxed_in": "r²SCAN+U (U = 2.4 eV on Ni)", "starting_structure": "a calculated one from the Alexandria database"}, "values": {"plasma_frequency_eV": 1.29, "rms_fermi_velocity_1e5_m_per_s": 1.95, "resistivity_times_mean_free_path_1e-16_ohm_m2": 63.6, "lowest_plasma_frequency_eV": 0.22, "highest_plasma_frequency_eV": 1.58, "resistivity_times_mean_free_path_along_best_axis_1e-16_ohm_m2": 43.0, "resistivity_times_mean_free_path_along_worst_axis_1e-16_ohm_m2": null, "spin_polarisation_of_current_percent": -100}, "ground_state": {"method": "r²SCAN+U", "program": "dft", "energy_above_hull_meV_per_atom": 68, "magnetic_order": "ferromagnetic"}, "notes_on_the_results": {"notes": ["The plasma frequency is 1.58 eV in the ab plane and 0.22 along c, with a root mean square of 1.29.", "The resistivity times λ is 43.0 × 10⁻¹⁶ Ω m² in the ab plane and 1400 along c, with a harmonic mean of 63.6. A product of over 999 isn't given as a value, since it is only rough, and the k-mesh's noise can make it far too low.", "The mean plasma frequency is 0.00 eV for the majority spin and 1.29 eV for the minority spin, which add in squares. In these sums the two spins have 0.00 and 0.29 states per eV and atom. With one relaxation time, the current's spin polarisation is 100%, in favour of the minority spin.", "The remaining notes are on the crystal's structure and ground state.", "A distortion to a lower symmetry strains the crystal by up to 0.6% and shifts atoms by up to 0.01 Å, which is averaged out in the structure that is given.", "The crystal comes out as a metal with its U, which suits insulators: a U favours moments, and an order of charges or orbitals that would open a gap can be missed."]}, "run_times": {"this_property": ["r²SCAN+U single point with band energies, 13 runs (18 atoms, 7×7×7 k-mesh, spin-polarised): from 35 s (bands at 48 k-points) to 1.8 min (bands at 550 k-points) on 16 vCPUs (AMD EPYC), summing to 15 min.", "BoltzTraP2, band interpolation and Boltzmann transport, 5 runs (18 atoms, 12 bands): from 8 s (48 irreducible k-points) to 36 s (2,197 irreducible k-points) on 4 vCPUs (Intel Xeon), summing to 73 s.", "Together these used 4.1 vCPU-hours."]}}